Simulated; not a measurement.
{"formula": "SrPdIrO6", "space_group": "P-31c", "property": "relaxed structure and formation energy", "method": {"name": "r²SCAN", "program": "our DFT code", "known_error": "On oxides and halides in our tests, it missed measured formation enthalpies by 0.07 eV per atom and volumes by 1% on average. Its competing phases and elements may have used any of our builds. Put on one zero, their energies agreed within 0.13 meV per atom in nine of ten, but about one magnetic run in fifty ended in another state."}, "notes": ["A learned potential took the relaxation's first steps, and DFT finished it. No distortion of lower symmetry was looked for, except any that an order of spins or orbitals brings, so the crystal may be unstable against one.", "The values with spin–orbit coupling rest on a further run, with no atom moved and the spins started along c. All the others leave it out. In our tests on six compounds, our DFT code and VASP differed by 0.01 eV per atom on average in the coupling's effect on the formation energy.", "The hull is built from a list of measured and predicted phases of these elements, in the same method. Most of those were relaxed by a learned potential and then loosely by DFT, which in a few left the potential's cell as it was.", "In our tests the cohesive energies of 22 transition metals missed by 0.4 eV per atom on average, and a compound carries its elements' errors in proportion.", "The formation energy is relative to fcc Sr (ferromagnetic in r²SCAN, unlike the real metal; the moments lower that metal by about 8 meV per Sr atom), fcc Pd (ferromagnetic in r²SCAN, unlike the real metal; the moments lower that metal by about 10 meV per Pd atom), fcc Ir and O₂ molecules.", "Our list of phases has no other structure of this formula, so none was compared.", "The magnetic orders were compared without spin–orbit coupling, which is strong on Ir, and can change which is lowest.", "r²SCAN can choose the wrong magnetic order, or give one to a crystal that really has none."], "caution": "Some of these results are doubtful; see the notes after them.", "structure": {"cell": {"a": 5.199, "c": 10.728}, "sites": [["Sr", "2b", 0, 0, 0], ["Pd", "2c", "1/3", "2/3", 0.25], ["Ir", "2d", "2/3", "1/3", 0.25], ["O", "12i", 0.0093, 0.3746, 0.6504]], "relaxed_in": "r²SCAN", "before_relaxation": {"source": "a calculated one from the Alexandria database", "space_group": "P-31c", "cell": {"a": 5.286, "c": 10.783}, "sites": [["Sr", "2b", 0, 0, 0], ["Pd", "2c", "1/3", "2/3", 0.25], ["Ir", "2d", "2/3", "1/3", 0.25], ["O", "12i", 0.0103, 0.3754, 0.6497]]}}, "values": {"formation_energy_eV_per_atom": -1.258, "energy_above_hull_meV_per_atom": 0, "cohesive_energy_eV_per_atom": 4.6, "band_gap_eV": 0.7, "gap_is_direct": false, "least_direct_gap_eV": 0.81, "density_g_per_cm3": 6.38, "volume_Å3_per_atom": 13.95, "magnetic_order": "antiferromagnetic", "kind_of_order_is_decided_in_this_method": true, "net_moment_μB_per_formula_unit": 0.0, "formation_energy_with_spin_orbit_eV_per_atom": -1.271, "band_gap_with_spin_orbit_eV": 0.69, "dimensions_of_bonding": 3, "is_polar": false, "nearest_neighbours_Å": {"Ir–O": 1.93, "Pd–O": 1.99, "Sr–O": 2.51}, "neighbours": {"Sr": "6 O at 2.51 Å [SrO₆ octahedron, angles 83 to 97°]", "Pd": "6 O at 1.99 Å [PdO₆ octahedron, angles 79 to 94°]", "Ir": "6 O at 1.93 Å [IrO₆ octahedron, angles 82 to 94°]", "O": "1 Ir at 1.93 Å, 1 Pd at 1.99 Å (Ir–O–Pd 100°) and 1 Sr at 2.51 Å"}, "shortest_distances_of_other_pairs_Å": {"Pd–Ir": 3.0}, "lowest_mixture_of_other_formulas": [{"formula": "Sr4Ir6O19", "space_group": "I23", "share_of_atoms": 0.403, "formation_energy_eV_per_atom": -1.56, "structure_is_from": "Alexandria"}, {"formula": "Sr2Pd3O8", "space_group": "C2/m", "share_of_atoms": 0.361, "formation_energy_eV_per_atom": -1.389, "structure_is_from": "Alexandria"}, {"formula": "PdIrO4", "space_group": "P2/m", "share_of_atoms": 0.167, "formation_energy_eV_per_atom": -0.719, "structure_is_from": "our own calculations"}, {"formula": "O2", "space_group": "C2/m", "share_of_atoms": 0.069, "formation_energy_eV_per_atom": -0.028, "structure_is_from": "the Materials Project"}], "energy_above_that_mixture_meV_per_atom": -6}, "notes_on_the_results": {"notes": ["Through its 6 O, Sr shares corners with 6 Pd and 6 Ir. Through its 6 O, Pd shares edges with 3 Ir, and corners with 6 Sr. Through its 6 O, Ir shares edges with 3 Pd, and corners with 6 Sr.", "The band gap is indirect, from L to A. The least direct gap lies at a point near k = (0.42, 0, 0.13). Here k is in the reciprocal axes of the conventional cell.", "Without a U, the gap in r²SCAN of a compound with moments on an open d shell can be several times too narrow."]}, "run_times": {"relaxation_and_ground_state": ["The learned potential PET-MAD, first guess at the structure, which DFT may not use (18 atoms): 13 s on 4 vCPUs (AMD EPYC).", "Our DFT code, r²SCAN single point, 6 runs (18 atoms): from 10 s (75 k-points, light settings) to 24 s (75 k-points, spin-polarised, light settings) on 4 vCPUs (AMD EPYC), summing to 1.8 min.", "Our DFT code, r²SCAN single point, 7 runs (spin-polarised): from 12 s (18 atoms, 196 k-points) to 23 s (36 atoms, 48 k-points, light settings) on 16 vCPUs (AMD EPYC), summing to 2.0 min.", "Our DFT code, r²SCAN relaxation (18 atoms, 75 k-points, spin-polarised, 6 steps): 10 s on 16 vCPUs (AMD EPYC).", "Our DFT code, r²SCAN single point with band energies, 2 runs (18 atoms, 196 k-points, spin-polarised): 31 s (bands at 58 k-points) and 32 s (bands at 87 k-points) on 16 vCPUs (AMD EPYC).", "Our DFT code, r²SCAN single point with band energies (18 atoms, 75 k-points, bands at 10 k-points, spin-polarised): 30 s on 4 vCPUs (AMD EPYC).", "Our DFT code, r²SCAN+SOC single point with band energies (18 atoms, 75 k-points, bands at 10 k-points): 76 s on 16 vCPUs (AMD EPYC).", "Together these used 82 vCPU-minutes."]}}